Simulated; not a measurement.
{"material": "amorphous SiO₂/largely crystalline HfO₂ with an oxide layer of 75% Gd and 25% Ba", "family": "dipole layers between amorphous silica and largely crystalline hafnia", "design": {"dopant": "Ba", "codopant": "Gd", "share": 75}, "added_cations_1e14_per_cm2": {"Ba": 1.81, "Gd": 5.44}, "method": "Learned potentials made this structure. NEP89 quenched the two films, and PET-MAD relaxed them, and then, with every mass set to 25 u, melted the middle of the stack at 5000 K, held it at 3200 K for 4.5 ps, cooled it to 1400 K in 9 ps and then to 100 K, and relaxed it. r²SCAN in VASP at 420 eV (PAW, Γ point, dipole correction) then relaxed it for up to 12 steps, towards 0.12 eV/Å. Atoms tagged 0 stayed where the potentials put them, and those tagged 2 moved as one body. A threshold shift is the vacuum step of a blank, which is the same stack with a layer of HfO₂, less this stack's. The learned potential is poor for open 4f shells, so it melted Y in place of Gd, and only the DFT relaxation tells the two apart. There Gd is trivalent, with its 4f electrons held in the core, so their levels are left out of the gap. Our DFT code has no PAW file of Eu, Gd or Yb with 4f in the core, so VASP calculated these cells. The undoped ones are our DFT code's.", "check_against_measurements": "This method missed its check: for six elements, differences between mean shifts were 0.32 V off, where 0.25 was allowed and predicting no change gives 0.44. That supports a large change's direction, and not its size. The other quantities are unchecked. No measured shift was compared for Ba. Measured with Gd alone, in other stacks: about −0.35 V from a cap of unknown dose, though +0.11 V without the gate's silicon overlayer (Caraveo-Frescas et al., Applied Physics Letters, 2012).", "limits": "There is no silicon channel, gate metal or fixed charge, and the layer was put at the interface by hand. The potentials have no explicit long-range electrostatics. PET-MAD's energies favour large dipoles more than r²SCAN's do, so it probably exaggerates differences between layers. The slab's free faces can set its gap. The melt's height is fixed by an assumed volume for each oxide, which the added thickness mostly repeats.", "note": "This is one small glass. Its step scatters from glass to glass by 0.6 to 1.2 V, depending on the layer, so only the mean of many is a prediction. A state's shares are of its weight inside VASP's PAW spheres, and another division would give other shares.", "zero_of_the_shifts": "The blank only adds HfO₂ to HfO₂, which should shift nothing, yet its vacuum step lies 0.26 ± 0.05 V from that of the stack with no layer, for an unknown cause. So the zero of these shifts is unsure by about that much, and those from the blank were mostly more negative than the measured ones.", "threshold_shift_of_all_cells_V": {"mean": -0.857, "standard_error": 0.074, "cells": 128, "mean_from_the_stack_with_no_layer": -0.592}, "r2SCAN": {"vacuum_step_hafnia_less_silica_eV": -1.708, "slab_gap_eV": 3.287, "highest_filled_state_shares": {"O": 0.92, "Si": 0.0, "Hf": 0.02, "Gd": 0.05, "Ba": 0.0}, "lowest_empty_state_shares": {"O": 0.16, "Si": 0.0, "Hf": 0.84, "Gd": 0.0, "Ba": 0.0}, "threshold_shift_V": 0.033, "largest_force_left_eV_per_angstrom": 0.061, "dopants": {"Ba": {"effective_coordination_number": 5.45, "oxygen_bond_angstrom": 2.75, "share_of_its_oxygens_on_Si": 0.55, "share_of_its_oxygens_on_Hf": 0.45}, "Gd": {"effective_coordination_number": 5.04, "oxygen_bond_angstrom": 2.291, "share_of_its_oxygens_on_Si": 0.38, "share_of_its_oxygens_on_Hf": 0.67}}, "Si_O_Si_bridges": 43, "oxygens_on_one_Si": 10, "O_O_bonds": 0}, "structure_from_the_learned_potentials": {"cell_angstrom": [10.5, 10.5, 30.0], "elements": "O O O Si O O O Si Si Si O O O O Si O O O O O O O O O O Si Si O O O Si Si O Si O O Si O O O Si Si Si O Si O O Si O O O O O O O O Si O Si O O Si Si O Si O Si Si O Si O O O Hf O O Hf O O Hf O O O Hf O O Hf Hf Hf O O Hf Hf O O O Hf Hf O O O O O O O Hf O Hf Hf Hf O O O O O O O Hf O O Hf O O Hf O Hf O O O Hf Hf O Hf O O O O O O O O Hf Hf O O O O O Gd Ba O O Gd Gd O Gd O O Ba O Gd O Gd", "tags": "1001110110101101100000101001101011100010000010100111001000101100001101112212211111121222211122112122221221111212122211112211211111112121122221211111111111111111111", "positions_angstrom": [[6.417, 9.88, 12.447], [8.244, 7.063, 5.401], [1.873, 1.411, 7.22], [1.867, 0.469, 13.185], [2.348, 0.854, 14.645], [2.59, 6.214, 10.293], [1.326, 9.439, 7.489], [6.863, 6.18, 11.11], [0.126, 3.076, 9.636], [7.905, 9.722, 8.696], [6.638, 1.206, 14.364], [9.821, 8.393, 6.679], [6.061, 4.862, 11.666], [9.493, 3.042, 13.521], [4.308, 3.884, 6.609], [0.253, 0.708, 13.027], [0.974, 9.265, 17.646], [9.495, 9.501, 9.026], [7.973, 9.884, 5.485], [5.726, 4.216, 5.886], [7.394, 2.097, 5.753], [3.8, 10.243, 7.714], [10.377, 2.362, 11.069], [7.485, 3.846, 7.802], [7.441, 5.836, 9.638], [7.238, 3.66, 6.189], [0.405, 1.994, 6.969], [2.734, 1.098, 11.894], [5.928, 2.1, 11.933], [1.698, 5.361, 7.956], [5.944, 9.124, 11.093], [2.68, 9.256, 8.337], [4.302, 3.861, 13.323], [2.944, 10.106, 11.21], [1.746, 3.394, 9.515], [7.784, 0.582, 7.815], [1.443, 4.853, 6.425], [3.001, 4.612, 5.915], [0.684, 7.64, 14.697], [8.394, 4.509, 5.411], [8.338, 4.94, 8.66], [3.43, 1.327, 7.609], [1.965, 6.646, 8.895], [0.536, 7.417, 8.952], [9.715, 1.85, 12.452], [4.382, 4.26, 8.213], [9.544, 4.295, 9.582], [0.031, 8.687, 8.082], [7.431, 8.528, 7.657], [2.181, 9.766, 9.83], [4.426, 9.612, 10.892], [5.886, 7.503, 10.907], [0.649, 3.451, 6.332], [0.347, 5.81, 5.622], [6.98, 9.709, 9.984], [4.195, 2.248, 6.522], [9.213, 5.822, 5.937], [9.158, 5.789, 7.564], [5.16, 3.509, 12.004], [9.852, 1.128, 6.089], [2.638, 5.638, 14.863], [9.168, 4.097, 14.706], [8.248, 0.815, 6.261], [3.086, 7.684, 8.276], [8.273, 8.459, 6.242], [10.147, 2.132, 8.364], [1.198, 6.17, 14.28], [3.411, 3.457, 9.394], [3.798, 1.894, 9.082], [6.799, 0.974, 12.832], [1.337, 6.156, 12.687], [3.999, 3.785, 10.855], [9.221, 0.978, 22.324], [5.297, 9.815, 23.024], [6.434, 7.919, 18.955], [4.023, 2.672, 24.222], [5.496, 6.136, 22.712], [7.997, 5.472, 19.478], [8.196, 8.157, 14.619], [3.202, 5.228, 20.374], [6.111, 6.654, 16.059], [9.956, 7.868, 19.07], [8.69, 9.718, 17.234], [2.917, 7.698, 23.968], [9.561, 7.779, 21.825], [1.129, 4.348, 22.529], [5.39, 2.602, 22.682], [7.85, 0.936, 23.86], [0.459, 6.344, 22.512], [3.273, 3.703, 19.205], [5.861, 0.781, 18.482], [6.834, 0.583, 20.142], [2.676, 4.351, 23.831], [3.478, 9.653, 24.417], [8.955, 3.778, 21.997], [7.201, 6.975, 21.67], [0.058, 2.546, 22.789], [2.5, 0.421, 20.623], [6.096, 8.084, 23.513], [6.945, 5.923, 24.209], [3.883, 4.255, 22.186], [6.411, 4.321, 22.305], [1.641, 3.465, 16.845], [8.811, 9.456, 23.822], [1.222, 8.293, 23.059], [1.515, 7.736, 18.919], [1.291, 6.545, 17.312], [9.83, 10.137, 18.726], [7.474, 3.699, 20.278], [8.072, 7.557, 23.383], [0.173, 4.272, 18.983], [9.219, 2.605, 24.341], [1.347, 2.128, 20.832], [1.546, 2.681, 24.394], [1.647, 6.107, 24.273], [1.201, 0.689, 22.853], [0.716, 9.923, 20.481], [8.143, 7.42, 19.899], [8.326, 1.085, 12.194], [4.997, 6.048, 20.679], [10.308, 9.786, 22.26], [3.95, 7.725, 22.31], [3.011, 9.064, 19.775], [1.363, 2.715, 18.815], [6.234, 10.492, 24.599], [6.886, 6.749, 14.172], [5.497, 9.584, 20.975], [8.352, 9.684, 20.19], [9.018, 6.16, 16.967], [4.764, 7.974, 19.978], [4.809, 2.58, 18.238], [1.542, 6.411, 20.715], [7.983, 4.249, 23.707], [3.434, 6.679, 18.843], [6.514, 0.874, 22.295], [8.275, 1.955, 19.899], [2.996, 1.173, 18.896], [6.744, 2.688, 24.19], [9.375, 5.981, 23.719], [3.9, 0.876, 22.346], [4.102, 5.964, 24.231], [0.126, 4.885, 17.135], [2.776, 1.072, 23.992], [4.16, 1.67, 16.569], [3.833, 8.781, 16.647], [7.763, 4.903, 14.546], [7.918, 6.626, 12.226], [0.044, 5.065, 14.794], [3.37, 3.301, 15.349], [9.995, 8.239, 12.38], [5.676, 2.503, 20.598], [6.568, 3.527, 18.444], [9.73, 8.038, 16.298], [7.187, 4.956, 16.961], [2.139, 9.424, 12.517], [2.661, 0.006, 16.777], [4.673, 4.288, 16.772], [5.05, 6.965, 13.474], [6.326, 9.966, 16.174], [0.252, 1.271, 18.158], [3.93, 6.615, 16.472], [9.112, 3.602, 16.244], [3.492, 5.933, 12.299]]}, "structure_after_r2SCAN": {"cell_angstrom": [10.5, 10.5, 30.0], "elements": "O O O Si O O O Si Si Si O O O O Si O O O O O O O O O O Si Si O O O Si Si O Si O O Si O O O Si Si Si O Si O O Si O O O O O O O O Si O Si O O Si Si O Si O Si Si O Si O O O Hf O O Hf O O Hf O O O Hf O O Hf Hf Hf O O Hf Hf O O O Hf Hf O O O O O O O Hf O Hf Hf Hf O O O O O O O Hf O O Hf O O Hf O Hf O O O Hf Hf O Hf O O O O O O O O Hf Hf O O O O O Gd Ba O O Gd Gd O Gd O O Ba O Gd O Gd", "tags": "1001110110101101100000101001101011100010000010100111001000101100001101112212211111121222211122112122221221111212122211112211211111112121122221211111111111111111111", "positions_angstrom": [[6.416, 9.928, 12.453], [8.244, 7.063, 5.401], [1.873, 1.411, 7.22], [1.935, 0.479, 13.158], [2.437, 0.869, 14.609], [2.592, 6.202, 10.287], [1.326, 9.439, 7.489], [6.878, 6.215, 11.092], [0.134, 3.081, 9.624], [7.905, 9.722, 8.696], [6.676, 1.263, 14.354], [9.821, 8.393, 6.679], [6.087, 4.892, 11.646], [9.627, 3.057, 13.473], [4.308, 3.884, 6.609], [0.319, 0.698, 13.004], [1.016, 9.129, 17.649], [9.495, 9.501, 9.026], [7.973, 9.884, 5.485], [5.726, 4.216, 5.886], [7.394, 2.097, 5.753], [3.8, 10.243, 7.714], [10.411, 2.334, 11.039], [7.485, 3.846, 7.802], [7.447, 5.86, 9.621], [7.238, 3.66, 6.189], [0.405, 1.994, 6.969], [2.774, 1.125, 11.859], [5.998, 2.132, 11.896], [1.698, 5.361, 7.956], [5.966, 9.159, 11.097], [2.68, 9.256, 8.337], [4.366, 3.865, 13.308], [2.986, 10.132, 11.18], [1.753, 3.403, 9.506], [7.784, 0.582, 7.815], [1.443, 4.853, 6.425], [3.001, 4.612, 5.915], [0.763, 7.66, 14.719], [8.394, 4.509, 5.411], [8.338, 4.94, 8.66], [3.43, 1.327, 7.609], [1.965, 6.646, 8.895], [0.536, 7.417, 8.952], [9.776, 1.834, 12.43], [4.382, 4.26, 8.213], [9.541, 4.292, 9.585], [0.031, 8.687, 8.082], [7.431, 8.528, 7.657], [2.186, 9.776, 9.829], [4.462, 9.656, 10.834], [5.908, 7.54, 10.899], [0.649, 3.451, 6.332], [0.347, 5.81, 5.622], [7.014, 9.73, 10.001], [4.195, 2.248, 6.522], [9.213, 5.822, 5.937], [9.158, 5.789, 7.564], [5.202, 3.528, 11.977], [9.852, 1.128, 6.089], [2.69, 5.621, 14.782], [9.257, 4.08, 14.664], [8.248, 0.815, 6.261], [3.086, 7.684, 8.276], [8.273, 8.459, 6.242], [10.147, 2.132, 8.364], [1.236, 6.183, 14.275], [3.416, 3.46, 9.392], [3.798, 1.894, 9.082], [6.838, 1.011, 12.821], [1.318, 6.192, 12.676], [4.027, 3.788, 10.843], [9.328, 0.778, 22.236], [5.405, 9.615, 22.937], [6.531, 7.705, 18.903], [4.131, 2.472, 24.135], [5.604, 5.936, 22.624], [8.105, 5.262, 19.493], [8.234, 8.108, 14.622], [3.297, 5.08, 20.31], [6.171, 6.558, 16.014], [10.03, 7.739, 19.023], [8.745, 9.668, 17.254], [3.024, 7.498, 23.881], [9.671, 7.574, 21.751], [1.236, 4.148, 22.442], [5.498, 2.402, 22.594], [7.958, 0.736, 23.773], [0.566, 6.145, 22.424], [3.391, 3.55, 19.166], [5.946, 0.598, 18.434], [6.927, 0.36, 20.078], [2.784, 4.151, 23.744], [3.585, 9.453, 24.33], [9.06, 3.542, 21.916], [7.3, 6.788, 21.599], [0.166, 2.346, 22.701], [2.594, 0.25, 20.58], [6.203, 7.884, 23.426], [7.053, 5.723, 24.122], [3.99, 4.056, 22.099], [6.518, 4.121, 22.218], [1.717, 3.386, 16.83], [8.918, 9.257, 23.735], [1.33, 8.093, 22.972], [1.579, 7.616, 18.892], [1.339, 6.416, 17.298], [9.904, 10.068, 18.721], [7.646, 3.443, 20.186], [8.179, 7.357, 23.296], [0.256, 4.096, 18.973], [9.327, 2.405, 24.254], [1.429, 1.953, 20.771], [1.653, 2.481, 24.307], [1.754, 5.907, 24.186], [1.308, 0.49, 22.766], [0.804, 9.764, 20.41], [8.245, 7.223, 19.845], [8.378, 1.079, 12.213], [5.086, 5.876, 20.602], [10.415, 9.586, 22.173], [4.058, 7.526, 22.223], [3.092, 8.906, 19.756], [1.488, 2.585, 18.771], [6.342, 10.292, 24.512], [6.942, 6.709, 14.151], [5.592, 9.391, 20.896], [8.45, 9.48, 20.187], [9.067, 6.023, 17.034], [4.852, 7.796, 19.905], [4.931, 2.412, 18.214], [1.637, 6.246, 20.652], [8.09, 4.049, 23.62], [3.502, 6.538, 18.799], [6.621, 0.674, 22.208], [8.429, 1.672, 19.757], [3.127, 1.04, 18.896], [6.852, 2.488, 24.103], [9.483, 5.782, 23.632], [4.008, 0.676, 22.259], [4.209, 5.764, 24.144], [0.178, 4.766, 17.146], [2.883, 0.872, 23.905], [4.255, 1.545, 16.555], [3.884, 8.7, 16.658], [7.857, 4.877, 14.48], [7.945, 6.65, 12.204], [0.092, 5.089, 14.818], [3.456, 3.187, 15.324], [10.04, 8.235, 12.39], [5.84, 2.288, 20.523], [6.716, 3.306, 18.388], [9.773, 7.93, 16.347], [7.226, 4.819, 16.916], [2.229, 9.434, 12.511], [2.673, -0.072, 16.763], [4.783, 4.151, 16.775], [5.115, 6.982, 13.47], [6.397, 9.91, 16.094], [0.467, 1.106, 18.071], [3.996, 6.54, 16.428], [9.203, 3.518, 16.179], [3.512, 5.938, 12.313]]}, "run_times": ["melt and quench of 2 cells with the learned potential PET-MAD, 64 runs (163 atoms): 2,073 to 5,103 s each on 4 vCPUs (AMD EPYC, Intel Xeon).", "r²SCAN relaxation in VASP, 128 runs (163 atoms): 1,079 to 4,768 s each on 16 vCPUs (AMD EPYC, Intel Xeon).", "HSE06 single point in VASP, 4 runs (163 atoms): 1,829 to 2,457 s each on 16 vCPUs (AMD EPYC, Intel Xeon)."]}